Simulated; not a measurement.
{"formula": "Co3O4", "space_group": "Fd-3m", "property": "magnetic order and moments", "units": {"net spin moment": "μB per formula unit", "spin moment of Co": "μB"}, "notes": ["An atom's calculated moment is the spin within a sphere whose radius is about 0.4 of its shortest bond. That isn't what is measured: in an ionic crystal it leaves out part of the ion's spin, a tenth in one test. So no difference from a measured moment is worked out.", "The measured volume is a single paper's, mostly at room temperature, and other papers' can differ from it by 1 or 2%.", "A ground state's magnetic order is among collinear orders.", "A ground state's net spin moment is of the spins alone.", "A ground state's spin moment of Co is of the spin within an atomic sphere.", "A hybrid's magnetic order is among a few collinear orders from r²SCAN's search.", "The starting structure is a measured one from the Crystallography Open Database, with 14 atoms in the primitive cell.", "The ground states with a U are in r²SCAN+U (U = 2.3 eV on Co) and PBE+U (U = 3.32 eV on Co).", "Each ground state has the lowest of a few collinear magnetic orders, which needn't be the real crystal's.", "A method without structure_from relaxed the crystal itself. Its time sums all of its runs on this crystal, with any search of magnetic orders. A method with structure_from starts from that ground state, whose runs its time leaves out, and so does one with relaxed_again_from, which then relaxes the crystal by its own method. Runs on elements and free atoms, which many crystals share, are mostly left out too. Machines differ, so like runs' times can differ severalfold. K-points are counted before symmetry."], "caution": "Some of these results are doubtful; see the notes after them.", "calculated": {"the local density approximation": [{"method": "LDA", "program": "our DFT code", "qualified_as": {"net spin moment": "in its own antiferromagnetic order"}, "notes": ["The ground state's runs didn't search the filling of the open d or f shell, so a state of lower energy, perhaps with a gap, may have been missed."], "values": {"magnetic order": "antiferromagnetic", "net spin moment": 0.0, "spin moment of Co": 1.85}, "vCPU_hours": 1.3, "longest_run": "Our DFT code, LDA single point with band energies (14 atoms, 9×9×9 k-mesh, bands at 46 k-points, spin-polarised): 82 s on 4 vCPUs (Intel Xeon)"}], "GGAs": [{"method": "AM05", "program": "VASP 6.6.1", "qualified_as": {"net spin moment": "in its own antiferromagnetic order"}, "values": {"magnetic order": "antiferromagnetic", "net spin moment": 0.0, "spin moment of Co": 2.0}}, {"method": "BLYP", "program": "our DFT code", "qualified_as": {"net spin moment": "in its own antiferromagnetic order"}, "values": {"magnetic order": "antiferromagnetic", "net spin moment": 0.0, "spin moment of Co": 2.17}, "vCPU_hours": 0.63, "longest_run": "Our DFT code, BLYP single point (14 atoms, 5×5×5 k-mesh, spin-polarised, light settings): 1.8 min on 4 vCPUs (Intel Xeon)"}, {"method": "PBE", "program": "our DFT code", "qualified_as": {"net spin moment": "in its own antiferromagnetic order"}, "values": {"magnetic order": "antiferromagnetic", "net spin moment": 0.0, "spin moment of Co": 2.13}, "vCPU_hours": 0.78, "longest_run": "Our DFT code, PBE single point (14 atoms, 5×5×5 k-mesh, spin-polarised, light settings): 3.4 min on 4 vCPUs (Intel Xeon)"}, {"method": "PBEsol", "program": "our DFT code", "qualified_as": {"net spin moment": "in its own antiferromagnetic order"}, "values": {"magnetic order": "antiferromagnetic", "net spin moment": 0.0, "spin moment of Co": 2.01}, "vCPU_hours": 0.38, "longest_run": "Our DFT code, PBEsol single point (14 atoms, 5×5×5 k-mesh, spin-polarised, light settings): 55 s on 4 vCPUs (Intel Xeon)"}, {"method": "revPBE", "program": "our DFT code", "qualified_as": {"net spin moment": "in its own antiferromagnetic order"}, "values": {"magnetic order": "antiferromagnetic", "net spin moment": 0.0, "spin moment of Co": 2.18}, "vCPU_hours": 0.76, "longest_run": "Our DFT code, revPBE single point (14 atoms, 5×5×5 k-mesh, spin-polarised, light settings): 2.8 min on 4 vCPUs (Intel Xeon)"}, {"method": "RPBE", "program": "our DFT code", "qualified_as": {"net spin moment": "in its own antiferromagnetic order"}, "values": {"magnetic order": "antiferromagnetic", "net spin moment": 0.0, "spin moment of Co": 2.19}, "vCPU_hours": 0.67, "longest_run": "Our DFT code, RPBE single point (14 atoms, 5×5×5 k-mesh, spin-polarised, light settings): 1.9 min on 4 vCPUs (Intel Xeon)"}], "GGAs with dispersion forces": [{"method": "BEEF-vdW", "program": "VASP 6.6.1", "qualified_as": {"net spin moment": "in its own antiferromagnetic order"}, "values": {"magnetic order": "antiferromagnetic", "net spin moment": 0.0, "spin moment of Co": 2.23}}, {"method": "optB86b-vdW", "program": "VASP 6.6.1", "qualified_as": {"net spin moment": "in its own antiferromagnetic order"}, "values": {"magnetic order": "antiferromagnetic", "net spin moment": 0.0, "spin moment of Co": 2.1}}, {"method": "optB88-vdW", "program": "VASP 6.6.1", "qualified_as": {"net spin moment": "in its own antiferromagnetic order"}, "values": {"magnetic order": "antiferromagnetic", "net spin moment": 0.0, "spin moment of Co": 2.12}}, {"method": "PBE+D3", "program": "our DFT code", "qualified_as": {"net spin moment": "in its own antiferromagnetic order"}, "caution": "Some of these results are doubtful; see the notes after them.", "values": {"magnetic order": "antiferromagnetic", "net spin moment": 0.0, "spin moment of Co": 2.1}, "vCPU_hours": 0.46, "longest_run": "Our DFT code, PBE+D3 single point (14 atoms, 5×5×5 k-mesh, spin-polarised, light settings): 92 s on 4 vCPUs (Intel Xeon)"}, {"method": "rev-vdW-DF2", "program": "VASP 6.6.1", "qualified_as": {"net spin moment": "in its own antiferromagnetic order"}, "values": {"magnetic order": "antiferromagnetic", "net spin moment": 0.0, "spin moment of Co": 2.09}}, {"method": "revPBE+D3", "program": "our DFT code", "qualified_as": {"net spin moment": "in its own antiferromagnetic order"}, "caution": "Some of these results are doubtful; see the notes after them.", "values": {"magnetic order": "antiferromagnetic", "net spin moment": 0.0, "spin moment of Co": 2.13}, "vCPU_hours": 0.61, "longest_run": "Our DFT code, revPBE+D3 single point (14 atoms, 5×5×5 k-mesh, spin-polarised, light settings): 1.7 min on 4 vCPUs (Intel Xeon)"}, {"method": "rVV10", "program": "VASP 6.6.1", "qualified_as": {"net spin moment": "in its own antiferromagnetic order"}, "values": {"magnetic order": "antiferromagnetic", "net spin moment": 0.0, "spin moment of Co": 2.13}}, {"method": "vdW-DF-cx", "program": "VASP 6.6.1", "qualified_as": {"net spin moment": "in its own antiferromagnetic order"}, "values": {"magnetic order": "antiferromagnetic", "net spin moment": 0.0, "spin moment of Co": 2.07}}, {"method": "vdW-DF2", "program": "VASP 6.6.1", "qualified_as": {"net spin moment": "in its own antiferromagnetic order"}, "values": {"magnetic order": "antiferromagnetic", "net spin moment": 0.0, "spin moment of Co": 2.21}}, {"method": "vdW-DF3-opt2", "program": "VASP 6.6.1", "qualified_as": {"net spin moment": "in its own antiferromagnetic order"}, "values": {"magnetic order": "antiferromagnetic", "net spin moment": 0.0, "spin moment of Co": 2.08}}], "meta-GGAs": [{"method": "LAK", "program": "VASP 6.6.1", "qualified_as": {"net spin moment": "in its own antiferromagnetic order"}, "values": {"magnetic order": "antiferromagnetic", "net spin moment": 0.0, "spin moment of Co": 2.45}}, {"method": "MS2", "program": "VASP 6.6.1", "qualified_as": {"net spin moment": "in its own antiferromagnetic order"}, "values": {"magnetic order": "antiferromagnetic", "net spin moment": 0.0, "spin moment of Co": 2.31}}, {"method": "revTPSS", "program": "VASP 6.6.1", "qualified_as": {"net spin moment": "in its own antiferromagnetic order"}, "values": {"magnetic order": "antiferromagnetic", "net spin moment": 0.0, "spin moment of Co": 2.23}}, {"method": "r²SCAN", "program": "our DFT code", "qualified_as": {"net spin moment": "in its own antiferromagnetic order"}, "values": {"magnetic order": "antiferromagnetic", "net spin moment": 0.0, "spin moment of Co": 2.34}, "vCPU_hours": 1.8, "longest_run": "Our DFT code, r²SCAN single point with band energies (28 atoms, 256 k-points, bands at 47 k-points, spin-polarised): 95 s on 16 vCPUs (Intel Xeon)"}, {"method": "r²SCAN", "program": "VASP 6.6.1", "qualified_as": {"net spin moment": "in its own antiferromagnetic order"}, "values": {"magnetic order": "antiferromagnetic", "net spin moment": 0.0, "spin moment of Co": 2.35}}, {"method": "r²SCAN+D3", "program": "our DFT code", "qualified_as": {"net spin moment": "in its own antiferromagnetic order"}, "caution": "Some of these results are doubtful; see the notes after them.", "values": {"magnetic order": "antiferromagnetic", "net spin moment": 0.0, "spin moment of Co": 2.33}, "vCPU_hours": 1.7, "longest_run": "Our DFT code, r²SCAN+D3 single point with band energies (28 atoms, 256 k-points, bands at 62 k-points, spin-polarised): 83 s on 16 vCPUs (Intel Xeon)"}, {"method": "r²SCAN+D4", "program": "our DFT code", "qualified_as": {"net spin moment": "in its own antiferromagnetic order"}, "values": {"magnetic order": "antiferromagnetic", "net spin moment": 0.0, "spin moment of Co": 2.33}, "vCPU_hours": 1.6, "longest_run": "Our DFT code, r²SCAN+D4 single point with band energies (28 atoms, 256 k-points, bands at 62 k-points, spin-polarised): 82 s on 16 vCPUs (Intel Xeon)"}, {"method": "r²SCAN+rVV10", "program": "our DFT code", "qualified_as": {"net spin moment": "in its own antiferromagnetic order"}, "values": {"magnetic order": "antiferromagnetic", "net spin moment": 0.0, "spin moment of Co": 2.33}, "vCPU_hours": 1.9, "longest_run": "Our DFT code, r²SCAN+rVV10 single point with band energies (28 atoms, 256 k-points, bands at 47 k-points, spin-polarised): 2.0 min on 16 vCPUs (Intel Xeon)"}], "functionals with a Hubbard U": [{"method": "PBE+U", "program": "our DFT code", "qualified_as": {"net spin moment": "in its own antiferromagnetic order"}, "values": {"magnetic order": "antiferromagnetic", "net spin moment": 0.0, "spin moment of Co": 2.41}, "vCPU_hours": 1.8, "longest_run": "Our DFT code, PBE+U single point (14 atoms, 4×4×4 k-mesh, spin-polarised): 2.2 min on 4 vCPUs (Intel Xeon)"}, {"method": "r²SCAN+U", "program": "our DFT code", "qualified_as": {"net spin moment": "in its own antiferromagnetic order"}, "values": {"magnetic order": "antiferromagnetic", "net spin moment": 0.0, "spin moment of Co": 2.45}, "vCPU_hours": 4.3, "longest_run": "Our DFT code, r²SCAN+U single point (14 atoms, 5×5×5 k-mesh, spin-polarised, light settings): 8.3 min on 4 vCPUs (Intel Xeon)"}], "hybrid functionals": [{"method": "B3LYP", "program": "our DFT code", "qualified_as": {"net spin moment": "in its own antiferromagnetic order"}, "values": {"magnetic order": "antiferromagnetic", "net spin moment": 0.0, "spin moment of Co": 2.46}, "vCPU_hours": 11, "longest_run": "Our DFT code, B3LYP relaxation (28 atoms, 32 k-points, spin-polarised, 5 steps): 9.4 min on 32 vCPUs (AMD EPYC)"}, {"method": "HSE06", "program": "our DFT code", "qualified_as": {"net spin moment": "in its own antiferromagnetic order"}, "values": {"magnetic order": "antiferromagnetic", "net spin moment": 0.0, "spin moment of Co": 2.48}, "vCPU_hours": 13, "longest_run": "Our DFT code, HSE06 single point with band energies (28 atoms, 32 k-points, bands at 2 k-points, spin-polarised): 8.3 min on 16 vCPUs (AMD EPYC)"}, {"method": "HSE06+D3", "program": "our DFT code", "qualified_as": {"net spin moment": "in its own antiferromagnetic order"}, "caution": "Some of these results are doubtful; see the notes after them.", "values": {"magnetic order": "antiferromagnetic", "net spin moment": 0.0, "spin moment of Co": 2.46}, "vCPU_hours": 18, "longest_run": "Our DFT code, HSE06+D3 relaxation (28 atoms, 32 k-points, spin-polarised, 4 steps): 18 min on 32 vCPUs (Intel Xeon)"}, {"method": "HSEsol", "program": "our DFT code", "qualified_as": {"net spin moment": "in its own antiferromagnetic order"}, "values": {"magnetic order": "antiferromagnetic", "net spin moment": 0.0, "spin moment of Co": 2.44}, "vCPU_hours": 14, "longest_run": "Our DFT code, HSEsol relaxation (28 atoms, 32 k-points, spin-polarised, 5 steps): 11 min on 32 vCPUs (Intel Xeon)"}, {"method": "PBE0", "program": "our DFT code", "qualified_as": {"net spin moment": "in its own antiferromagnetic order"}, "values": {"magnetic order": "antiferromagnetic", "net spin moment": 0.0, "spin moment of Co": 2.48}, "vCPU_hours": 17, "longest_run": "Our DFT code, PBE0 relaxation (28 atoms, 32 k-points, spin-polarised, 4 steps): 16 min on 32 vCPUs (Intel Xeon)"}, {"method": "r²SCAN0", "program": "our DFT code", "qualified_as": {"net spin moment": "in its own antiferromagnetic order"}, "values": {"magnetic order": "antiferromagnetic", "net spin moment": 0.0, "spin moment of Co": 2.51}, "vCPU_hours": 18, "longest_run": "Our DFT code, r²SCAN0 single point with band energies (28 atoms, 32 k-points, bands at 2 k-points, spin-polarised): 14 min on 16 vCPUs (Intel Xeon)"}, {"method": "r²SCANh", "program": "our DFT code", "qualified_as": {"net spin moment": "in its own antiferromagnetic order"}, "values": {"magnetic order": "antiferromagnetic", "net spin moment": 0.0, "spin moment of Co": 2.43}, "vCPU_hours": 16, "longest_run": "Our DFT code, r²SCANh relaxation (28 atoms, 32 k-points, spin-polarised, 4 steps): 15 min on 32 vCPUs (Intel Xeon)"}]}, "without_a_value": [{"methods": ["SCAN in VASP"], "why": "Our set-up doesn't run it."}, {"methods": ["OFR2 in VASP"], "why": "Our set-up doesn't run it."}, {"methods": ["r²SCAN-L in VASP"], "why": "Our set-up doesn't run it."}], "notes_on_the_results": {"notes_on_several_methods": [{"methods": ["PBE+D3", "revPBE+D3", "r²SCAN+D3", "HSE06+D3"], "note": "D3's coefficients change steeply with this crystal's size, which may have given it a false cell, energy, modulus or magnetic order."}]}}